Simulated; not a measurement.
{"formula": "TeO2", "space_group": "P4_12_12", "property": "a dopant's or impurity's charge states, levels and formation energy", "of": {"defect": "interstitial Al"}, "series": ["Guests between the atoms in TeO2 (P4_12_12)", "Al between the atoms in different crystals"], "results": {"r²SCAN": {"method": {"name": "r²SCAN supercell at one k-point, searched from several starting structures in PBEsol, corrected for its size, and set against HSE06's band edges, with the energies of the states that are stable or nearly so from a larger supercell of 96 atoms", "program": "VASP 6.6.1 for the supercells and the alignment of the band edges, and our DFT code for the host's permittivities, gap in HSE06 and competing phases, with our own scripts for the search, the relaxations and the size correction", "known_error": "As it's run here, against 10 measured levels of interstitials (all in Si or Ge), this method was 0.08 eV off on average, or 7% of the gap (18% at worst), where guessing mid-gap is 27% off. Any that it didn't find in the gap (2) count as at its edge. That passed our mark. The tests of the method as it's run here weren't blind: the calculation, and our rules for which values count, were refined after results on those cases had been seen, though nothing was fitted to them. Formation energies were checked only for 8 interstitial 3d metals in Si, and were 0.43 eV (16%) from measured ones on average, and mostly too low.", "formation_energies": "They are VASP's, all lowered by 0.09 eV, which is our DFT code's difference from it on single points at a charge of +3, each with its own elements. That is because VASP's PAW files here are lighter."}, "values": {"host_band_gap_in_HSE06_eV": 4.17, "stable_charges": [3, 1], "further_charges_may_be_stable": true, "transition_levels": [{"charges": "+3/+1", "above_valence_band_eV": 2.25, "below_conduction_band_eV": 1.91}], "formation_energy_with_fermi_level_at_valence_band_top_eV": {"+3": -3.09, "+2": -0.62, "+1": 1.42}, "formation_energy_with_fermi_level_in_mid_gap_eV": 3.16, "growth_for_these_energies": {"favours_the_defect": "most", "chemical_potentials_from_elements_at_0_K_eV": {"Al": -5.97}, "in_equilibrium_with": ["elemental Te", "solid Al₂Te₄O₁₁ from the Materials Project"]}, "capture_of_a_carrier": {"charge_before": 2, "captures": "electron", "zero_phonon_line_eV": 2.13, "relaxation_energy_eV": 0.61, "mean_phonon_energy_meV": 62, "huang_rhys_factor": 9.9, "classical_barrier_to_nonradiative_capture_eV": 0.94, "emission_peak_if_radiative_eV": 1.52, "emission_width_at_300_K_eV": 0.5}}, "bader_charges": {"method": "Bader's partition of r²SCAN's density in our DFT code, on VASP's structures and spins, in units of e. They are usually much smaller than formal charges.", "by_the_cell's_charge": {"+3": {"guest": 2.57, "nearest_neighbours": [{"element": "O", "count": 4, "mean_charge": -1.39, "in_the_perfect_crystal": -1.24}]}, "+1": {"guest": 2.57, "nearest_neighbours": [{"element": "O", "count": 4, "in_the_perfect_crystal": -1.24}]}}}, "second_code": {"method": "Our DFT code repeated the stable states in r²SCAN as single points on VASP's structures and spins, with its own PAW files and its own energies of the elements. It then searched each for a lower electronic state, with the spin free and the atoms held. The structures, the band edges, any change in a larger supercell and any hydrogen-like estimate are taken from the first calculation, so those aren't checked.", "levels_above_valence_band": {"(+3/+1)": {"VASP_eV": 2.25, "dft_eV": 2.3, "difference_as_percent_of_the_gap": 1.1}}, "formation_energy_from_the_elements_in_mid_gap": {"VASP_eV": -2.72, "dft_eV": -2.81, "difference_as_percent": -3.2}, "search_by_charge": {"+3": "It found no state more than 0.05 eV lower.", "+1": "It found no state more than 0.05 eV lower."}}, "g0w0": {"method": "Our DFT code ran G₀W₀ from r²SCAN, without spin–orbit coupling, on the host's own cell, with a k-mesh of 3×3×2, and on the defect's closed shells, with the supercell's 48 sites and one k-point. A closed shell's quasiparticle gives the level with the atoms held, and our own code corrects that for the cell's size, taking its charge as a point. VASP's energy of the relaxation that follows is added where an electron leaves, and subtracted where one arrives. A level that takes several electrons at once is the mean of its steps. These levels weren't converged in the cell's size or checked against measurements, and a d or f level can depend strongly on the functional from which G₀W₀ starts.", "host's_gap_eV": 4.62, "levels": {"(+3/+1)": {"r²SCAN's_level_as_percent_of_HSE06's_gap": 54, "G₀W₀'s_level_above_its_valence_band_eV": 2.36, "as_percent_of_its_gap": 51, "steps": [{"from_charge": 3, "to_charge": 2, "G₀W₀'s_level_with_the_atoms_held_eV": 3.74, "r²SCAN's_relaxation_energy_eV": 1.06, "change_in_a_larger_supercell_eV": 0.09}, {"from_charge": 1, "to_charge": 2, "G₀W₀'s_level_with_the_atoms_held_eV": 1.25, "r²SCAN's_relaxation_energy_eV": 0.71, "change_in_a_larger_supercell_eV": -0.01}]}}}}, "HSE06": {"method": {"name": "HSE06 supercell at one k-point, with the atoms relaxed from where r²SCAN left them after a search in PBEsol, and corrected for its size, with r²SCAN's changes of energy in a larger supercell of 96 atoms", "program": "Our DFT code, after the semilocal runs in VASP 6.6.1, with our own scripts for the search, the relaxations and the size correction", "known_error": "As it's run here, against 9 measured levels of interstitials (all in Si or Ge), this method was 0.13 eV off on average, or 12% of the gap (28% at worst), where guessing mid-gap is 26% off. Any that it didn't find in the gap (2) count as at its edge. That missed our pass mark, since it lacked over a fifth of the levels. It gave no value for 1 more. The tests of the method as it's run here weren't blind: the calculation, and our rules for which values count, were refined after results on those cases had been seen, though nothing was fitted to them."}, "values": {"host_band_gap_eV": 4.2, "stable_charges": null, "transition_levels": [{"charges": "+3/+1", "above_valence_band_eV": 2.16, "below_conduction_band_eV": 2.03}, {"charges": "+1/0", "above_valence_band_eV": null, "below_conduction_band_eV": null}]}}, "DD-RSH-CAM": {"method": {"name": "DD-RSH-CAM supercell at one k-point, with the atoms relaxed from where r²SCAN left them after a search in PBEsol, and corrected for its size, with r²SCAN's changes of energy in a larger supercell of 96 atoms", "program": "Our DFT code, after the semilocal runs in VASP 6.6.1, with our own scripts for the search, the relaxations and the size correction", "known_error": "As it's run here, against 9 measured levels of interstitials (all in Si or Ge), this method was 0.23 eV off on average, or 20% of the gap (54% at worst), and mostly too high, where guessing mid-gap is 26% off. Any that it didn't find in the gap (2) count as at its edge. That missed our pass mark, since it lacked over a fifth of the levels. It gave no value for 1 more. The tests of the method as it's run here weren't blind: the calculation, and our rules for which values count, were refined after results on those cases had been seen, though nothing was fitted to them."}, "values": {"host_band_gap_eV": 4.97, "stable_charges": null, "transition_levels": [{"charges": "+3/+1", "above_valence_band_eV": 2.6, "below_conduction_band_eV": 2.37}, {"charges": "+1/0", "above_valence_band_eV": null, "below_conduction_band_eV": null}]}}}, "formation_energy_from_the_elements_in_mid_gap": {"about": "The guest comes from its element at 0 K, and any atom that it replaces returns to its own, so no compound limits their chemical potentials. The Fermi level is in the middle of HSE06's gap, and each method has its own lowest charge there. The elements have r²SCAN's structures and magnetic orders in each method, but for weak moments and moves worth under 0.05 eV, and any change that r²SCAN found in a larger supercell is added in each. Unless it's noted otherwise, the r²SCAN and rev-vdW-DF2 values are VASP's, shifted by our DFT code's difference from it on single points in r²SCAN. The HSE06 value comes from the same code and supercells as its levels, with no dispersion forces. The rev-vdW-DF2 value comes from single points in VASP on r²SCAN's structures and spins, at each charge within 0.5 eV of the lowest in r²SCAN. HSE06's and rev-vdW-DF2's formation energies haven't been checked against measurements.", "r²SCAN": {"program": "VASP, shifted towards our DFT code", "charge": 3, "energy_eV": -2.81}, "HSE06": {"no_value": "It isn't settled in this method."}, "rev-vdW-DF2": {"program": "VASP, shifted towards our DFT code", "charge": 3, "energy_eV": -2.71}, "agreement": {"on_the_sign": "they agree", "spread_eV": 0.1, "spread_as_percent_of_the_mean_size": 4}}, "explaining_quantities": {"about": "These are for the first supercell, and the charges that came out stable, except those whose energy is only an estimate. Each functional relaxes from the last one's structure, and stops once it's predicted to gain under 8 meV more (16 in r²SCAN, after its first step), so distances may be a few hundredths of an Å off its own minimum, or still the last one's. One k-point can split bonds that should be equal, by as much as 6% for a soft centre in a narrow gap, and so a splitting of that size doesn't show a real distortion. A guest's move off its site may be false too. Orbitals are Kohn–Sham ones at the supercell's one k-point, which misses the band edges, and count from that functional's own valence-band top with no correction for the cell's charge, so they aren't transition levels. The nearest atoms needn't all be bonded.", "host_band_edges_on_r²SCAN's_structure_with_the_mean_potentials_aligned": {"r²SCAN": {"valence_band_top_eV": 0.0, "conduction_band_bottom_eV": 3.41}, "HSE06": {"valence_band_top_eV": -0.56, "conduction_band_bottom_eV": 3.61}}, "host_static_permittivity_in_r²SCAN_principal_values": [19.5, 19.5, 24.2], "r²SCAN": {"moments_and_shares": "within VASP's atomic spheres", "by_charge": {"+3": {"nearest_atoms_Å": {"O": [1.74, 1.75, 1.78, 1.82]}, "largest_move_of_a_host_atom_Å": 1.08, "the_cell's_moment_μB": 0, "highest_filled_orbital": {"eV": 0.08, "percent_on_the_guest": 0}, "lowest_empty_orbital": {"eV": 3.0, "percent_on_the_guest": 0}}, "+1": {"nearest_atoms_Å": {"O": [1.73, 1.76, 1.77, 1.85]}, "largest_move_of_a_host_atom_Å": 1.35, "the_cell's_moment_μB": 0, "highest_filled_orbital": {"eV": 1.37, "percent_on_the_guest": 0}, "lowest_empty_orbital": {"eV": 3.47, "percent_on_the_guest": 0}}}}, "HSE06": {"moments_and_shares": "Hirshfeld's and Voronoi's, in our DFT code", "by_charge": {"+3": {"is_settled": false, "nearest_atoms_Å": {"O": [1.74, 1.74, 1.77, 1.81]}, "largest_move_of_a_host_atom_Å": 1.09, "the_cell's_moment_μB": 0, "highest_filled_orbital": {"eV": 0.04, "percent_on_the_guest": 0}, "lowest_empty_orbital": {"eV": 3.82, "percent_on_the_guest": 1}}, "+1": {"is_settled": false, "nearest_atoms_Å": {"O": [1.73, 1.76, 1.76, 1.85]}, "largest_move_of_a_host_atom_Å": 1.35, "the_cell's_moment_μB": 0, "highest_filled_orbital": {"eV": 1.48, "percent_on_the_guest": 1}, "lowest_empty_orbital": {"eV": 4.3, "percent_on_the_guest": 1}}}}, "DD-RSH-CAM": {"moments_and_shares": "Hirshfeld's and Voronoi's, in our DFT code", "by_charge": {"+3": {"is_settled": false, "nearest_atoms_Å": {"O": [1.72, 1.73, 1.76, 1.8]}, "largest_move_of_a_host_atom_Å": 1.1, "the_cell's_moment_μB": 0, "highest_filled_orbital": {"eV": 0.01, "percent_on_the_guest": 0}, "lowest_empty_orbital": {"eV": 4.63, "percent_on_the_guest": 0}}, "+1": {"is_settled": false, "nearest_atoms_Å": {"O": [1.71, 1.74, 1.75, 1.83]}, "largest_move_of_a_host_atom_Å": 1.34, "the_cell's_moment_μB": 0, "highest_filled_orbital": {"eV": 1.54, "percent_on_the_guest": 1}, "lowest_empty_orbital": {"eV": 5.11, "percent_on_the_guest": 1}}}}}, "structure": {"host": {"relaxed_in": "r²SCAN", "relaxed_by": "our DFT code", "cell": {"a": 4.844, "c": 7.703}, "sites": [["Te", "4a", 0.0299, 0.0299, 0], ["O", "8b", 0.1388, 0.2619, 0.1841]], "starting_structure": "a measured one from the Crystallography Open Database"}, "defect_in_r²SCAN": {"supercell_vectors_Å": [[-9.689, 0.0, 0.0], [0.0, -9.689, 0.0], [-4.844, -4.844, 7.703]], "the_16_nearest_atoms_from_the_guest_by_charge_Å": {"+3": [["O", 0.15, -1.71, -0.27], ["O", 0.85, 0.76, -1.32], ["O", 1.03, 0.05, 1.44], ["O", -1.27, 1.07, 0.75], ["Te", 2.69, -0.58, 0.84], ["O", -1.59, -1.13, -2.18], ["Te", -0.28, 2.26, -1.89], ["Te", -0.52, 2.05, 2.29], ["Te", -3.11, -0.38, 0.15], ["Te", -0.28, -2.81, -1.76], ["O", 0.35, 3.32, -0.44], ["O", 3.31, 1.24, 0.89], ["O", -2.05, -1.66, 2.58], ["Te", -0.54, -3.09, 2.09], ["O", -0.9, 0.77, 3.58], ["O", -3.51, 0.84, -1.21]], "+1": [["O", 0.24, -1.63, 0.53], ["O", -1.01, 0.76, 1.23], ["O", -0.49, 0.32, -1.66], ["O", 1.46, 1.08, -0.36], ["Te", 0.62, 1.96, -1.97], ["Te", -2.83, 0.19, 0.59], ["O", -2.69, 1.68, -0.73], ["O", 1.87, -0.93, 2.51], ["Te", 0.57, 2.42, 2.17], ["Te", 3.32, -0.25, 0.31], ["Te", 0.59, -2.67, 2.08], ["O", -0.04, 3.44, 0.71], ["Te", 0.81, -2.96, -1.73], ["O", 2.35, -1.5, -2.24], ["O", -2.59, -1.43, -2.16], ["O", 1.42, 1.0, -3.37]]}}}, "notes": {"on all the methods": ["Charges from +3 to +1 were calculated, in a supercell of 48 atoms whose images lie 9.7 Å apart. There, at one mean-value k-point, away from Γ, VASP relaxed 60 defect structures with PBEsol, and then, with r²SCAN, the best at each charge that the defect held. A relaxation stops, often at its first step in the second functional, once it is predicted to gain under 4 meV more in the first or 8 meV in the second (16 after its first step), and that gain is counted. One that runs out of steps may have up to 50 meV left. The size correction (after Kumagai and Oba) uses a static permittivity of 19 to 24 by axis. Of the structures in PBEsol, 36 began from random places, at charges of +3, +2 and +1, and one of these came to no usable end. Where PBEsol left other forms near the best there, the lowest few were relaxed in r²SCAN too. Last, two in PBEsol began from the best structure of a nearby charge. That stage, with its finds carried to nearby charges, lowered the first supercell's own state by 0.21 eV at +3. Since the first supercell's size can decide between close structures, two more of them, at a charge of +3, were relaxed in r²SCAN in a larger one too. No clearly lower state came of that.", "Only its likeliest places and some random ones were calculated, so a lower one may have been missed.", "A guest that takes a host atom's site, and leaves that atom between the others, can count as this defect too, but the search often misses such forms. The values aren't compared with those of the two as separate defects, which may cost less.", "Only the nearest neighbours are listed, so longer bonds may be left out.", "Every value leaves out spin–orbit coupling, which in r²SCAN narrows the host's gap by 0.09 eV (3%).", "The host was relaxed with its symmetry kept. On a coarser k-mesh that both codes took, VASP's gap with the supercell's PAW files differs from our DFT code's in HSE06 by +0.014 eV (+0.3%), and in DD-RSH-CAM by −0.061 eV (−1.2%). The conduction-band bottom is set by our DFT code's gap, so depths below it from VASP's cells would change by as much against VASP's own.", "DD-RSH-CAM's share of exact exchange comes from the electronic permittivity in r²SCAN, and wasn't made self-consistent. Fitted to the screening in the random-phase approximation on r²SCAN's bands, its inverse range is 1.34 Å⁻¹.", "The search can still miss a lower structure. In 91 settled defects of a random sample, twelve further random starting structures at each charge that they held lowered the least energy at some Fermi level by over 0.1 eV in 11, in r²SCAN's first supercell. The median of those falls was 0.4 eV (17% of the gap), and the largest 1.9 eV. Counting unstable charges too, 27 of 424 states fell by over 0.1 eV. This record's values include no such further random structures.", "At a charge of +3, the stage with random starts replaced the search's earlier state, for a gain of under 0.5 eV. That earlier state may not have gone on to any larger supercell or hybrid, where it could be the lower. ", "To scale any error here, 0.1 eV is 2.4% of this crystal's gap in HSE06. The tests and other runs of ours that the methods' notes cite mostly used earlier builds of the programs."], "on r²SCAN": ["Aligned by the mean electrostatic potential, HSE06's valence-band top lies 0.56 eV below r²SCAN's, and its conduction-band bottom 0.20 eV above r²SCAN's, whose gap is 3.41 eV with the supercell's settings. Unless it is said below, a deep level stays put while those edges move, so its depth changes by that edge's shift.", "With r²SCAN, VASP also relaxed the states that are stable or nearly so in a larger supercell, of 96 atoms whose images lie 12.4 Å apart, and corrected them likewise. That changed their energies by −0.01 eV at +3, +0.08 eV at +2 and +0.07 eV at +1. The results include those changes, while the structures and the relaxation that follows a capture are the first cell's. Any other charge takes the change of the nearest one that was repeated. Counting from the valence-band top, the first cell alone gave (+3/+1) at 2.21 eV; (+1/0) not settled.", "The level (+3/+1) takes more than one electron at once (negative U), and there the charge +2 lies 0.22 eV higher. It isn't known whether the defect can turn negative.", "At a charge of +3, it has 4 O at 1.74 to 1.82 Å, and one Te atom has moved 1.1 Å away from it. At a charge of +1, it has 4 O at 1.73 to 1.85 Å, and one Te atom has moved 1.3 Å away from it.", "From its element at 0 K, whatever else that would form, it costs 5.97 eV less.", "At a charge of +2 the defect can capture an electron from the conduction-band bottom, which frees 2.13 eV. The atoms then move, by 2.7 amu^½ Å in mass-weighted distance, and give 0.61 eV to phonons, so the emission peaks at 1.52 eV. Of that relaxation, 0.20 eV is the correction for the cell's size, mostly for the ions' polarisation beyond it. The motion and its forces are only those within the cell. By the forces that set off that motion, the phonons' mean energy is 62 meV, and so the Huang–Rhys factor is 9.9. That makes the band 0.46 eV wide at half its height in the cold, and 0.50 eV at 300 K. The two states' parabolas cross 0.94 eV up, which is the classical barrier to capture without light. Any error in HSE06's gap passes into these energies. This capture is at the level (+2/+1), 2.03 eV above the valence-band top and 2.13 eV below the conduction-band bottom. That isn't among the levels above, since the state at a charge of +2 misses being stable by 0.22 eV where it comes nearest. In that state, with one unpaired electron and 52% of the atoms' spin on one Te, it has 4 O at 1.73 to 1.84 Å, and one Te atom has moved 1.3 Å away from it. Stiff modes rule the phonons' mean energy, so the Huang–Rhys factor is a lower bound. The electron is taken from its band's edge, though by this method it first traps itself in this crystal, by 0.48 eV, which would lower the zero-phonon line by as much. In our tests of an earlier version of this method in GaN, emission peaks were 0.15 to 0.9 eV too low, or 4 to 26% of its gap.", "At a charge of +1 at least one starting structure didn't settle, or moved atoms too far out for this cell, and is left out. The search stops at a charge of +1, though the defect may have room for more electrons. So a level may be missing, and the formation energy too high where the Fermi level is high. Runs beyond it were made, but some didn't settle or moved atoms too far out for this cell.", "These further numbers aren't settled. With a calculated band mass of 1 free-electron masses, a hydrogen-like model would bind the electron at a charge of 0 by roughly 0.031 eV.", "No charge more negative than +1 was calculated. The defect may rearrange again to take more carriers, so which of those are stable isn't known.", "These numbers aren't settled, and are only for information. With the Fermi level at the valence-band top, the formation energy came out at 5.55 eV or less at a charge of 0. A bound isn't a run's energy, but that of the next charge with a weakly bound carrier added.", "O₂ is taken as no richer than at 1000 K and 1 bar, and all else is at 0 K. With the Fermi level less than 1.03 eV above the valence-band top its energy is below zero, so it would form until it had pushed the Fermi level back.", "HSE06 often makes so wide a gap too narrow, by a few tenths of an eV or, in the widest, by over 2 eV, so levels may lie further from one edge or both than is given, and one just inside the true gap may be missed. The edges' error also passes into the formation energies of charged states, and of those with a shallow or localised carrier.", "The chemical potentials rest on energies at 0 K in r²SCAN, by our DFT code, of the elements, the host and any competing phases, each relaxed within its symmetry and searched for lower magnetic states in small cells. Those phases were picked from lists of known and predicted crystals by earlier calculations and learned potentials' estimates, so one may have been missed. Unmeasured cells that seem to be only the host with a little of the guest weren't counted.", "The potentials depend on a compound of which our lists have no measured structure. If it isn't really so stable, the defect would usually cost less.", "Between the charges +3 and +1 this Al's Bader charge changes by only 0.01 e, so the carriers that make that difference probably lie mostly on the host's atoms."], "on HSE06": ["Our DFT code then relaxed the perfect cell and three of the defect's structures in HSE06, on the same lattice. The perfect cell's atoms moved by up to 0.02 Å, which gained 0.09 eV, and the defect's structures were given the same moves beforehand. The valence-band top and the gap of 4.20 eV are HSE06's by our DFT code for the crystal's own cell, whose atoms were relaxed likewise, but on a k-mesh and with its symmetry kept. That widened the gap by 0.03 eV.", "The study in r²SCAN has these doubts. No charge more negative than +1 was calculated. The defect may rearrange again to take more carriers, so which of those are stable isn't known. The hybrid started only from its structures, so a level beside a charge of 0 isn't settled here either.", "At each structure's end our DFT code searched for a lower electronic state, with the net spin free. The atoms were held in that search, so it can miss a state that is lower only once they have moved. For the states that count it found none more than 0.03 eV lower.", "With r²SCAN, VASP also relaxed the states that are stable or nearly so in a larger supercell, of 96 atoms whose images lie 12.4 Å apart, and corrected them likewise. That changed their energies by −0.01 eV at +3, +0.08 eV at +2 and +0.07 eV at +1. HSE06 wasn't run in that cell, and its energies at those charges are given the same changes. Any other charge takes the change of the nearest one that was repeated.", "As the Fermi level rises through the gap, the defect's charge seems to go from +3 to +1, then 0. (+3/+1) lies 2.16 eV above the valence-band top and 2.03 eV below the conduction-band bottom. It takes more than one electron at once (negative U), and there the charge +2 lies 0.27 eV higher. (+1/0) isn't settled: at a charge of 0, its electron might trap itself in so polar a crystal, and no distortion that would trap it was calculated. It isn't known whether the defect can turn negative.", "Counting from the valence-band top, the study from r²SCAN's energies, in HSE06's gap of 4.17 eV on r²SCAN's structure, has (+3/+1) at 2.25 eV; (+1/0) not settled. Not all of that study's levels are settled.", "At a charge of +3, it has 4 O at 1.74 to 1.81 Å, and one Te atom has moved 1.1 Å away from it. At a charge of +1, it has 4 O at 1.73 to 1.85 Å, and one Te atom has moved 1.4 Å away from it.", "The defect's own relaxation in HSE06 gained 0.03 eV at +3, 0.04 eV at +2 and 0.03 eV at +1.", "The following capture's numbers are only for information, and aren't settled, since one of its two states isn't counted as stable. At a charge of +2 the defect can capture an electron from the conduction-band bottom, which frees 2.30 eV. The atoms then move, by 3.0 amu^½ Å in mass-weighted distance, and give 0.67 eV to phonons, so the emission peaks at 1.63 eV. Of that relaxation, 0.21 eV is the correction for the cell's size, mostly for the ions' polarisation beyond it. The motion and its forces are only those within the cell. By the forces that set off that motion, the phonons' mean energy is 66 meV, and so the Huang–Rhys factor is 10. That makes the band 0.49 eV wide at half its height in the cold, and 0.53 eV at 300 K. The two states' parabolas cross 1.00 eV up, which is the classical barrier to capture without light. Any error in HSE06's gap passes into these energies. This capture is at the level (+2/+1), 1.90 eV above the valence-band top and 2.30 eV below the conduction-band bottom. That isn't among the levels above, since the state at a charge of +2 misses being stable by 0.27 eV where it comes nearest. In that state, with one unpaired electron and 56% of the atoms' spin on one Te, it has 4 O at 1.73 to 1.82 Å, and one Te atom has moved 1.3 Å away from it.", "At a charge of +1 at least one starting structure didn't settle, or moved atoms too far out for this cell, and is left out. The search stops at a charge of +1, though the defect may have room for more electrons. So a level may be missing where the Fermi level is high. Runs beyond it were made, but some didn't settle or moved atoms too far out for this cell.", "HSE06 often makes so wide a gap too narrow, by a few tenths of an eV or, in the widest, by over 2 eV, so levels may lie further from one edge or both than is given, and one just inside the true gap may be missed."], "on DD-RSH-CAM": ["Our DFT code then relaxed the perfect cell and three of the defect's structures in DD-RSH-CAM, on the same lattice. The perfect cell's atoms moved by up to 0.05 Å, which gained 0.74 eV, and the defect's structures were given the same moves beforehand. The valence-band top and the gap of 4.97 eV are DD-RSH-CAM's by our DFT code for the crystal's own cell, whose atoms were relaxed likewise, but on a k-mesh and with its symmetry kept. That widened the gap by 0.08 eV. DD-RSH-CAM's share of exact exchange falls from 100% at short range to 20% at long range, which is the inverse of the crystal's electronic permittivity, and is half way between at 0.4 Å.", "The study in r²SCAN has these doubts. No charge more negative than +1 was calculated. The defect may rearrange again to take more carriers, so which of those are stable isn't known. The hybrid started only from its structures, so a level beside a charge of 0 isn't settled here either.", "At each structure's end our DFT code searched for a lower electronic state, with the net spin free. The atoms were held in that search, so it can miss a state that is lower only once they have moved. For the states that count it found none more than 0.03 eV lower.", "With r²SCAN, VASP also relaxed the states that are stable or nearly so in a larger supercell, of 96 atoms whose images lie 12.4 Å apart, and corrected them likewise. That changed their energies by −0.01 eV at +3, +0.08 eV at +2 and +0.07 eV at +1. DD-RSH-CAM wasn't run in that cell, and its energies at those charges are given the same changes. Any other charge takes the change of the nearest one that was repeated.", "As the Fermi level rises through the gap, the defect's charge seems to go from +3 to +1, then 0. (+3/+1) lies 2.60 eV above the valence-band top and 2.37 eV below the conduction-band bottom. It takes more than one electron at once (negative U), and there the charge +2 lies 0.29 eV higher. (+1/0) isn't settled: at a charge of 0, its electron might trap itself in so polar a crystal, and no distortion that would trap it was calculated. It isn't known whether the defect can turn negative.", "Counting from the valence-band top, the study from r²SCAN's energies, in HSE06's gap of 4.2 eV, has (+3/+1) at 2.25 eV; (+1/0) not settled. That puts (+3/+1) 1.91 eV below HSE06's conduction-band bottom. Not all of that study's levels are settled.", "At a charge of +3, it has 4 O at 1.72 to 1.80 Å, and one Te atom has moved 1.1 Å away from it. At a charge of +1, it has 4 O at 1.71 to 1.83 Å, and one Te atom has moved 1.3 Å away from it.", "The defect's own relaxation in DD-RSH-CAM gained 0.16 eV at +3, 0.11 eV at +2 and 0.11 eV at +1.", "The following capture's numbers are only for information, and aren't settled, since one of its two states isn't counted as stable. At a charge of +2 the defect can capture an electron from the conduction-band bottom, which frees 2.66 eV. The atoms then move, by 3.3 amu^½ Å in mass-weighted distance, and give 0.68 eV to phonons, so the emission peaks at 1.98 eV. Of that relaxation, 0.20 eV is the correction for the cell's size, mostly for the ions' polarisation beyond it. The motion and its forces are only those within the cell. By the forces that set off that motion, the phonons' mean energy is 66 meV, and so the Huang–Rhys factor is 10. That makes the band 0.50 eV wide at half its height in the cold, and 0.54 eV at 300 K. The two states' parabolas cross 1.4 eV up, which is the classical barrier to capture without light. Any error in DD-RSH-CAM's gap passes into these energies. This capture is at the level (+2/+1), 2.31 eV above the valence-band top and 2.66 eV below the conduction-band bottom. That isn't among the levels above, since the state at a charge of +2 misses being stable by 0.29 eV where it comes nearest. In that state, with one unpaired electron and 58% of the atoms' spin on one Te, it has 4 O at 1.71 to 1.80 Å, and one Te atom has moved 1.3 Å away from it.", "At a charge of +1 at least one starting structure didn't settle, or moved atoms too far out for this cell, and is left out. The search stops at a charge of +1, though the defect may have room for more electrons. So a level may be missing where the Fermi level is high. Runs beyond it were made, but some didn't settle or moved atoms too far out for this cell.", "In our tests on oxides of Zn, Cd or main-group metals, DD-RSH-CAM's gap was usually wider than the measured one, in nine of them by 0.7 eV on average. So this gap may be too wide, and levels may lie nearer one edge or both than is given."]}, "run_times": ["HSE06 single point, with a search for lower states, in our DFT code, 2 runs (48 to 49 atoms): 160 to 451 s each on 8 vCPUs (Intel Xeon).", "HSE06 relaxation, with a search for lower states, in our DFT code, 4 runs (48 to 49 atoms): 261 to 378 s each on 8 vCPUs (AMD EPYC, Intel Xeon).", "HSE06 band edges of the host in our DFT code (12 atoms): 13 s on 16 vCPUs (AMD EPYC).", "HSE06 relaxation of the host's own cell in our DFT code (12 atoms): 64 s on 8 vCPUs (Intel Xeon).", "HSE06 band edges of the host in our DFT code (12 atoms): 73 s on 8 vCPUs (Intel Xeon).", "DD-RSH-CAM single point, with a search for lower states, in our DFT code, 2 runs (48 to 49 atoms): 187 to 229 s each on 8 vCPUs (AMD EPYC, Intel Xeon).", "DD-RSH-CAM relaxation, with a search for lower states, in our DFT code, 4 runs (48 to 49 atoms): 402 to 1,405 s each on 8 vCPUs (AMD EPYC, Intel Xeon).", "DD-RSH-CAM band edges of the host in our DFT code (12 atoms): 32 s on 16 vCPUs (AMD EPYC).", "DD-RSH-CAM relaxation of the host's own cell in our DFT code (12 atoms): 380 s on 8 vCPUs (Intel Xeon).", "DD-RSH-CAM band edges of the host in our DFT code (12 atoms): 66 s on 8 vCPUs (AMD EPYC).", "HSE06 single point of a reference in our DFT code (1 atoms): 11 s on 8 vCPUs (AMD EPYC).", "r²SCAN single point, with a search for lower states, in our DFT code, 3 runs (48 to 49 atoms): 34 to 65 s each on 8 vCPUs (AMD EPYC, Intel Xeon).", "r²SCAN single point of a reference in our DFT code (1 atoms): 3 s on 8 vCPUs (AMD EPYC).", "G₀W₀ of the host in our DFT code (12 atoms): 9 s on 16 vCPUs (AMD EPYC).", "G₀W₀ of a doped supercell in our DFT code, 2 runs (49 atoms): 80 to 83 s each on 16 vCPUs (AMD EPYC)."]}